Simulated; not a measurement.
{"formula": "YPd2Sn4", "space_group": "Pnma", "property": "relaxed structure and formation energy", "method": {"name": "r²SCAN", "program": "dft", "known_error": "On alloys and other crystals with few anions or none in our tests, it missed measured formation enthalpies by 0.05 eV per atom and volumes by 1.5% on average. Its competing phases and elements may have used any of our builds. Put on one zero, their energies agreed within 0.13 meV per atom in nine of ten, but about one magnetic run in fifty ended in another state."}, "notes": ["A learned potential took the relaxation's first steps, and DFT finished it. No distortion of lower symmetry was looked for, except any that an order of spins or orbitals brings, so the crystal may be unstable against one.", "The values with spin–orbit coupling rest on a further run, with no atom moved. All the others leave it out.", "The hull is built from a list of measured and predicted phases of these elements, in the same method. Most of those were relaxed by a learned potential and then loosely by DFT, which in a few left the potential's cell as it was.", "In our tests the cohesive energies of 22 transition metals missed by 0.4 eV per atom on average, and a compound carries its elements' errors in proportion.", "The states at the Fermi level are averaged over about 0.1 eV.", "A label such as Pd1 counts that element's sites, in the structure's order.", "The formation energy is relative to hcp Y (ferromagnetic in r²SCAN, unlike the real metal; the moments lower that metal by about 40 meV per Y atom), fcc Pd (ferromagnetic in r²SCAN, unlike the real metal; the moments lower that metal by about 10 meV per Pd atom) and grey Sn.", "Our list of phases has no other structure of this formula, so none was compared.", "r²SCAN puts grey tin, the reference for Sn, about 0.1 eV per atom too far below white tin, the metal (against the real difference in Mehl et al., arXiv:2010.07168). So a metal's formation energy can be about 0.1 eV too high for each Sn atom, as our fit to measured intermetallics also finds, with a wide scatter. That changes its energy above the hull only where elemental Sn is a competing phase."], "values": {"formation_energy_eV_per_atom": -0.521, "energy_above_hull_meV_per_atom": 52, "cohesive_energy_eV_per_atom": 4.14, "band_gap_eV": 0.0, "states_at_fermi_level_per_eV_per_atom": 0.35, "unenhanced_sommerfeld_coefficient_mJ_per_K2_per_mol_of_atoms": 0.81, "density_g_per_cm3": 8.25, "volume_Å3_per_atom": 22.34, "magnetic_order": "none", "formation_energy_with_spin_orbit_eV_per_atom": -0.517, "band_gap_with_spin_orbit_eV": 0.0, "states_at_fermi_level_with_spin_orbit_per_eV_per_atom": 0.35, "dimensions_of_bonding": 3, "is_polar": false, "nearest_neighbours_Å": {"Pd–Sn": 2.71, "Y–Sn": 3.17}, "neighbours": {"Y": "10 Sn at 3.17 to 3.71 Å and 4 Pd (2 at 3.33 and 2 at 3.46 Å) [1 more Sn at 4.38 Å]", "Pd1 and Pd2": "7 Sn at 2.71 to 2.90 Å and 2 Y at 3.33 to 3.46 Å", "Sn1": "4 Pd (1 at 2.84, 1 at 2.89 and 2 at 2.90 Å), 7 Sn at 3.30 to 3.68 Å and 1 Y at 3.71 Å [1 more Y at 4.38 Å]", "Sn2": "3 Pd (2 at 2.71 and 1 at 2.81 Å), 4 Sn (1 at 3.17, 1 at 3.20 and 2 at 3.28 Å) and 3 Y (2 at 3.17 and 1 at 3.51 Å)", "Sn3": "4 Pd (1 at 2.77, 2 at 2.81 and 1 at 2.88 Å), 5 Sn (1 at 3.20, 2 at 3.28 and 2 at 3.33 Å) and 3 Y (2 at 3.21 and 1 at 3.65 Å)", "Sn4": "3 Pd (2 at 2.74 and 1 at 2.79 Å), 6 Sn at 3.16 to 3.68 Å and 3 Y (2 at 3.28 and 1 at 3.42 Å)"}, "lowest_mixture_of_other_formulas": [{"formula": "YPdSn2", "space_group": "Pnma", "share_of_atoms": 0.571, "formation_energy_eV_per_atom": -0.751, "structure_is_from": "Alexandria"}, {"formula": "PdSn2", "space_group": "Fm-3m", "share_of_atoms": 0.429, "formation_energy_eV_per_atom": -0.338, "structure_is_by_analogy": true}], "energy_above_that_mixture_meV_per_atom": 52}, "structure": {"cell": {"a": 19.004, "b": 4.378, "c": 7.518}, "sites": [["Y", "4c", 0.1438, 0.25, 0.0363], ["Pd", "4c", 0.2153, 0.25, 0.5521], ["Pd", "4c", 0.4597, 0.25, 0.7438], ["Sn", "4c", 0.0654, 0.25, 0.4888], ["Sn", "4c", 0.3066, 0.25, 0.2576], ["Sn", "4c", 0.3181, 0.25, 0.8332], ["Sn", "4c", 0.4672, 0.25, 0.3731]], "relaxed_in": "r²SCAN", "before_relaxation": {"source": "a calculated one from the Alexandria database", "space_group": "Pnma", "cell": {"a": 19.052, "b": 4.424, "c": 7.557}, "sites": [["Y", "4c", 0.1435, 0.25, 0.0356], ["Pd", "4c", 0.2168, 0.25, 0.5473], ["Pd", "4c", 0.4591, 0.25, 0.7374], ["Sn", "4c", 0.066, 0.25, 0.4926], ["Sn", "4c", 0.3079, 0.25, 0.2529], ["Sn", "4c", 0.3179, 0.25, 0.8287], ["Sn", "4c", 0.4662, 0.25, 0.3687]]}}, "notes_on_the_results": {"notes": ["The PdSn₂ in the mixture lies 7 meV per atom below a measured form, which is in space group I4_1/acd (COD 1536200).", "No lower state came from starting with parallel or opposed spins."]}, "run_times": {"relaxation_and_ground_state": ["The learned potential PET-MAD, first guess at the structure, which DFT may not use (28 atoms): 13 s on 4 vCPUs (AMD EPYC).", "r²SCAN single point, 2 runs (28 atoms): 44 s (48 k-points, light settings) and 57 s (18 k-points, spin-polarised) on 4 vCPUs (Intel Xeon).", "r²SCAN single point, 10 runs: from 16 s (28 atoms, 56 k-points, light settings) to 1.9 min (56 atoms, 28 k-points, spin-polarised, light settings) on 16 vCPUs (Intel Xeon), summing to 7.0 min.", "r²SCAN relaxation (28 atoms, 60 k-points, 5 steps): 47 s on 16 vCPUs (Intel Xeon).", "r²SCAN single point with band energies (28 atoms, 84 k-points, bands at 108 k-points): 94 s on 16 vCPUs (Intel Xeon).", "r²SCAN single point with density of states (28 atoms, 30 k-points, 240-point k-mesh for the density of states): 24 s on 16 vCPUs (Intel Xeon).", "r²SCAN+SOC single point with density of states (28 atoms, 30 k-points, 240-point k-mesh for the density of states): 2.1 min on 16 vCPUs (Intel Xeon).", "Together these used 3.3 vCPU-hours."]}}